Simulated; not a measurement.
{"formula": "SrS2", "space_group": "Immm", "property": "spin–orbit splittings at the band edges", "method": {"name": "r²SCAN with spin–orbit coupling", "program": "dft", "known_error": "In our tests on 11 semiconductors with no atom heavier than tellurium, r²SCAN's split-off energies were typically 5% under the measured ones (in Carrier and Wei, arXiv:cond-mat/0403409), while its gaps are usually too narrow, and its spin splittings have had only one test against measurement (Sakano et al., arXiv:1205.3005)."}, "notes": ["The bands, and so the gap, were made self-consistent with spin–orbit coupling, with no atom moved.", "The crystal has an inversion, which with time reversal keeps every level twofold, so no band's spins are split.", "Coordinates of k are in the reciprocal axes of the conventional cell."], "caution": "The crystal's structure or ground state is in some doubt; see the notes after the results.", "structure": {"cell": {"a": 5.196, "b": 5.313, "c": 5.714}, "sites": [["Sr", "2a", 0, 0, 0], ["S", "4f", 0.2967, 0.5, 0]], "relaxed_in": "r²SCAN+rVV10", "starting_structure": "a calculated one from the Alexandria database"}, "values": {"r²SCAN_gap_without_the_coupling_eV": 0.85, "r²SCAN_gap_with_the_coupling_eV": 0.85, "valence_top_at": "zone-boundary point k = (0, 0.5, 0.5)", "conduction_bottom_at": "zone-boundary point k = (0.5, 0, 0.5)", "valence_spin_splitting_meV": 0, "valence_spin_splitting_coefficient_α_eV_Å": 0, "conduction_spin_splitting_meV": 0, "conduction_spin_splitting_coefficient_α_eV_Å": 0}, "measured": ["Measured on SrS2 (C2/c): band gap 2.47 eV (nanostructure, diffuse reflectance)."], "ground_state": {"method": "r²SCAN+rVV10", "program": "dft", "energy_above_hull_meV_per_atom": 76, "magnetic_order": "none"}, "notes_on_the_results": {"notes": ["Without the coupling, neither edge is a threefold level that lies clear of the other bands, so no split-off energy is given.", "The remaining notes are on the crystal's structure and ground state.", "Another structure of this formula, a measured one (COD 2107167) in space group I4/mcm, lies 72 meV per atom below the crystal.", "At its size, the gap in r²SCAN+rVV10 is typically 20 to 40% too narrow, by our tests, and can be under half the real one."]}, "run_times": {"this_property": ["r²SCAN single point, 2 runs (3 atoms): 5 s (108 k-points) and 8 s (500 k-points) on 4 vCPUs (Intel Xeon).", "r²SCAN single point with band energies, 4 runs (3 atoms, 288 k-points): from 6 s (bands at 45 k-points) to 10 s (bands at 239 k-points) on 4 vCPUs (Intel Xeon), summing to 30 s.", "r²SCAN+SOC single point with band energies (3 atoms, 192 k-points, with a search for the band edges over many further k-points): 10 s on 4 vCPUs (Intel Xeon).", "Together these used 3.5 vCPU-minutes."]}}